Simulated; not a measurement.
{"formula": "RbCuPdF5", "space_group": "Pnma", "property": "effective masses", "method": {"name": "r²SCAN without spin–orbit coupling or phonons, as the bare bands' conductivity masses, averaged over each edge's carriers at 300 K", "program": "The DFT code and BoltzTraP2 26.3.1"}, "notes": ["A carrier's mass is the harmonic mean over directions.", "The distance to the next band is the least at one k-point, among the states within 0.1 eV of the edge.", "The moments are held in their order, which a real crystal may have lost at 300 K. Another order, even of nearly the same energy, can halve or double a heavy mass.", "The remaining notes are on the crystal's structure and ground state.", "r²SCAN can choose the wrong magnetic order, or give one to a crystal that really has none."], "caution": "Some of these results are doubtful; see the notes after them.", "structure": {"cell": {"a": 6.243, "b": 7.164, "c": 10.801}, "sites": [["Rb", "4c", 0.0292, 0.25, 0.3509], ["Cu", "4a", 0, 0, 0], ["Pd", "4c", 0.1958, 0.25, 0.6989], ["F", "4c", 0.0315, 0.25, 0.0615], ["F", "8d", 0.1659, 0.0501, 0.8218], ["F", "8d", 0.2205, 0.056, 0.567]], "relaxed_in": "r²SCAN", "starting_structure": "a calculated one from the Materials Project"}, "values": {"electron_mass_mₑ": 24, "electron_masses_by_direction_mₑ": {"along b": 23, "along c": 24, "along a": 28}, "electron_density_of_states_mass_mₑ": 17, "effective_density_of_conduction_states_at_300_K_per_cm3": 1.7e+21, "conduction_bottom_at": "Γ", "distance_to_the_next_conduction_band_of_its_spin_eV": 0.0, "hole_mass_mₑ": 3.1, "hole_masses_by_direction_mₑ": {"along a": 1.3, "along c": 5.7, "along b": 38}, "hole_density_of_states_mass_mₑ": 4.6, "effective_density_of_valence_states_at_300_K_per_cm3": 2.5e+20, "valence_top_at": "Γ", "distance_to_the_next_valence_band_of_its_spin_eV": 0.0}, "ground_state": {"method": "r²SCAN", "program": "dft", "energy_above_hull_meV_per_atom": 11, "magnetic_order": "antiferromagnetic"}, "notes_on_the_results": {"notes": ["The gap of these bands, 0.72 eV, is well under HSE06's, 3.05, but HSE06 can overstate the gaps of such compounds, so either may be the nearer.", "The remaining notes are on the crystal's structure and ground state.", "Without a U, the gap in r²SCAN of a compound with moments on an open d shell can be several times too narrow."], "on_the_method": {"known_error": "We have no test on magnets or on bands as narrow as its electrons' and holes', whose masses depend strongly on the functional, and whose real carriers often hop as small polarons."}}, "run_times": {"this_property": ["r²SCAN single point with band energies, 5 runs (32 atoms, 90 k-points, spin-polarised): from 57 s (bands at 42 k-points) to 2.4 min (bands at 320 k-points) on 16 vCPUs (AMD EPYC), summing to 8.2 min.", "BoltzTraP2, band interpolation and Boltzmann transport (32 atoms, 10 bands, 513 irreducible k-points): 4 s on 4 vCPUs (AMD EPYC).", "Together these used 2.2 vCPU-hours."]}}